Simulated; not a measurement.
{"formula": "Sr2ScHO3", "space_group": "P4/nmm", "property": "spin–orbit splittings at the band edges", "method": {"name": "r²SCAN with spin–orbit coupling", "program": "dft", "known_error": "In our tests on 11 semiconductors with no atom heavier than tellurium, r²SCAN's split-off energies were typically 5% under the measured ones (in Carrier and Wei, arXiv:cond-mat/0403409), while its gaps are usually too narrow, and its spin splittings have had only one test against measurement (Sakano et al., arXiv:1205.3005)."}, "notes": ["The bands, and so the gap, were made self-consistent with spin–orbit coupling, with no atom moved.", "The crystal has an inversion, which with time reversal keeps every level twofold, so no band's spins are split.", "Coordinates of k are in the reciprocal axes of the conventional cell.", "The remaining notes are on the crystal's structure and ground state.", "The gap in r²SCAN is typically 20 to 30% too narrow, by our tests."], "structure": {"origin_choice": 2, "cell": {"a": 4.052, "c": 12.995}, "sites": [["Sr", "2c", 0.25, 0.25, 0.1032], ["Sr", "2c", 0.25, 0.25, 0.3747], ["Sc", "2c", 0.25, 0.25, 0.7651], ["O", "2c", 0.25, 0.25, 0.9184], ["O", "4f", 0.75, 0.25, 0.2585], ["H", "2c", 0.25, 0.25, 0.572]], "relaxed_in": "r²SCAN", "starting_structure": "a guess, made by putting other elements into another crystal's structure, and relaxing or resizing it with learned potentials"}, "values": {"r²SCAN_gap_without_the_coupling_eV": 4.17, "r²SCAN_gap_with_the_coupling_eV": 4.17, "valence_top_at": "near k = (0.08, 0.08, 0)", "conduction_bottom_at": "near k = (0.47, 0.47, 0.06)", "valence_spin_splitting_meV": 0, "valence_spin_splitting_coefficient_α_eV_Å": 0, "conduction_spin_splitting_meV": 0, "conduction_spin_splitting_coefficient_α_eV_Å": 0}, "ground_state": {"method": "r²SCAN", "program": "dft", "energy_above_hull_meV_per_atom": 0, "magnetic_order": "none"}, "notes_on_the_results": {"notes": ["Without the coupling, neither edge is a threefold level that lies clear of the other bands, so no split-off energy is given."]}, "run_times": {"this_property": ["r²SCAN+SOC single point with band energies (14 atoms, 50 k-points, with a search for the band edges over many further k-points): 15 s on 16 vCPUs (Intel Xeon)."]}}